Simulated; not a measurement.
{"formula": "KGdGeSe4", "space_group": "P2_1", "property": "relaxed structure and formation energy", "method": {"name": "r²SCAN+rVV10", "program": "dft"}, "notes": ["A learned potential took the relaxation's first steps, and DFT finished it. No distortion of lower symmetry was looked for, except any that an order of spins or orbitals brings, so the crystal may be unstable against one.", "The hull is built from a list of measured and predicted phases of these elements, in the same method. Most of those were relaxed by a learned potential and then loosely by DFT, which in a few left the potential's cell as it was.", "A label such as Se1 counts that element's sites, in the structure's order.", "Our list of phases has no other structure of this formula, so none was compared.", "The gap in r²SCAN+rVV10 is typically 20 to 30% too narrow, by our tests.", "r²SCAN+rVV10 can choose the wrong magnetic order, or give one to a crystal that really has none."], "caution": "Some of these results are doubtful; see the notes after them.", "structure": {"cell": {"a": 6.752, "b": 6.983, "c": 8.825, "beta": 107.96}, "sites": [["K", "2a", 0.2509, 0, 0.4398], ["Gd", "2a", 0.2685, 0.994, 0.9465], ["Ge", "2a", 0.2802, 0.529, 0.1784], ["Se", "2a", 0.0658, 0.5943, 0.9183], ["Se", "2a", 0.0787, 0.533, 0.349], ["Se", "2a", 0.4638, 0.2709, 0.7723], ["Se", "2a", 0.4904, 0.2536, 0.2118]], "relaxed_in": "r²SCAN+rVV10", "before_relaxation": {"source": "a calculated one from the Open Quantum Materials Database", "space_group": "P2_1", "cell": {"a": 6.837, "b": 7.044, "c": 9.094, "beta": 107.82}, "sites": [["K", "2a", 0.2457, 0, 0.438], ["Gd", "2a", 0.271, 0.9911, 0.9491], ["Ge", "2a", 0.2776, 0.5261, 0.1741], ["Se", "2a", 0.0626, 0.5997, 0.9207], ["Se", "2a", 0.0725, 0.5304, 0.3397], ["Se", "2a", 0.4626, 0.2666, 0.7763], ["Se", "2a", 0.4896, 0.2495, 0.2066]]}}, "values": {"formation_energy_eV_per_atom": -1.305, "energy_above_hull_meV_per_atom": 0, "cohesive_energy_eV_per_atom": 4.17, "band_gap_eV": 2.02, "gap_is_direct": false, "least_direct_gap_eV": 2.04, "density_g_per_cm3": 4.91, "volume_Å3_per_atom": 28.27, "magnetic_order": "antiferromagnetic", "kind_of_order_is_decided_in_this_method": false, "net_moment_μB_per_formula_unit": 0.0, "dimensions_of_bonding": 3, "is_polar": true, "nearest_neighbours_Å": {"Ge–Se": 2.32, "Gd–Se": 2.93, "K–Se": 3.29}, "neighbours": {"K": "8 Se (7 at 3.29 to 3.49 and 1 at 3.91 Å) and 1 Ge at 3.85 Å [1 more Se at 4.34 Å]", "Gd": "7 Se at 2.93 to 3.09 Å", "Ge": "4 Se (1 at 2.32, 2 at 2.35 and 1 at 2.36 Å) [GeSe₄ tetrahedron, angles 101 to 117°]", "Se1": "1 Ge at 2.35 Å, 2 Gd at 2.94 and 3.09 Å and 1 K at 3.29 Å", "Se2": "1 Ge at 2.32 Å, 1 Gd at 2.93 Å and 3 K (1 at 3.32, 1 at 3.47 and 1 at 3.91 Å)", "Se3 and Se4": "1 Ge at 2.35 to 2.36 Å, 2 Gd at 2.97 to 3.02 Å and 2 K at 3.41 to 3.49 Å"}, "shortest_distances_of_other_pairs_Å": {"Gd–Ge": 3.53}, "lowest_mixture_of_other_formulas": [{"formula": "KGdSe2", "space_group": "R-3m", "share_of_atoms": 0.571, "formation_energy_eV_per_atom": -2.023, "structure_is_by_analogy": true}, {"formula": "GeSe2", "space_group": "I-42d", "share_of_atoms": 0.429, "formation_energy_eV_per_atom": -0.301, "structure_is_from": "the Materials Project"}], "energy_above_that_mixture_meV_per_atom": -20}, "notes_on_the_results": {"notes": ["The lowest orders that were compared lie within 1 meV per magnetic atom of each other, so in this method the crystal would order only below about 10 K, if at all, unless other pairs of spins couple more strongly.", "Through its 7 Se, Gd shares edges with 2 Gd and 3 Ge, and corners with 2 Gd and 1 Ge. Through its 4 Se, Ge shares edges with 3 Gd, and a corner with 1 Gd. That count leaves out K.", "The formation energy is relative to bcc K, ferromagnetic hcp Gd, diamond Ge and trigonal Se.", "The relaxed crystal is itself among the listed phases, one built by analogy with a form of KSmGeSe₄.", "The magnetic order is undecided, since the lowest states are too close to rank with confidence.", "The gap depends on the order: in r²SCAN+rVV10 and on the same k-points, another state, with a net moment of 7.0 μB per formula unit, has a gap that is 0.05 eV narrower.", "The band gap is indirect, from Γ to the zone-boundary point k = (0.5, 0, 0). The least direct gap lies at a point near k = (0.03, 0, −0.11). Here k is in the reciprocal axes of the conventional cell."], "on_the_method": {"known_error": "On compounds with a large volume per atom in our tests, it missed measured formation enthalpies by 0.06 eV per atom and volumes by 1.7% on average. Its competing phases and elements may have used any of our builds. Put on one zero, their energies agreed within 0.13 meV per atom in nine of ten, but about one magnetic run in fifty ended in another state."}}, "run_times": {"relaxation_and_ground_state": ["The learned potential PET-OMat, first guess at the structure, which DFT may not use (14 atoms): 8 s on 4 vCPUs (Intel Xeon).", "r²SCAN+rVV10 single point, 4 runs (14 atoms, 24 k-points, spin-polarised): from 32 s (light settings) to 59 s on 4 vCPUs (Intel Xeon), summing to 2.6 min.", "r²SCAN+rVV10 single point, 11 runs (spin-polarised): from 9 s (14 atoms, 24 k-points, light settings) to 26 s (14 atoms, 96 k-points) on 16 vCPUs, summing to 2.5 min.", "r²SCAN+rVV10 relaxation (14 atoms, 24 k-points, spin-polarised, 7 steps): 24 s on 16 vCPUs (Intel Xeon).", "r²SCAN+rVV10 single point with band energies, 3 runs (14 atoms, 96 k-points, spin-polarised): from 34 s (bands at 17 k-points) to 2.0 min (bands at 85 k-points) on 16 vCPUs (Intel Xeon), summing to 4.0 min.", "Together these used 2.0 vCPU-hours."]}}